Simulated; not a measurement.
{"formula": "Sc2Pt2SbAs", "space_group": "Pm", "property": "relaxed structure and formation energy", "method": {"name": "r²SCAN", "program": "our DFT code", "known_error": "On compounds other than oxides and halides in our tests, it missed measured formation enthalpies by 0.06 eV per atom and volumes by 1.6% on average. Its competing phases and elements may have used any of our builds. Put on one zero, their energies agreed within 0.13 meV per atom in nine of ten, but about one magnetic run in fifty ended in another state."}, "notes": ["A learned potential took the relaxation's first steps, and DFT finished it. No distortion of lower symmetry was looked for, except any that an order of spins or orbitals brings, so the crystal may be unstable against one.", "The hull is built from a list of measured and predicted phases of these elements, in the same method. Most of those were relaxed by a learned potential and then loosely by DFT, which in a few left the potential's cell as it was.", "In our tests the cohesive energies of 22 transition metals missed by 0.4 eV per atom on average, and a compound carries its elements' errors in proportion.", "A label such as Sc1 counts that element's sites, in the structure's order.", "Our list of phases has no other structure of this formula, so none was compared.", "With spin–orbit coupling a gap in r²SCAN is usually too narrow, so it needn't be nearer the real one than the gap without."], "caution": "Some of these results are doubtful; see the notes after them.", "structure": {"cell": {"a": 10.818, "b": 4.419, "c": 10.82, "beta": 109.51}, "sites": [["Sc", "1a", 0, 0, 0], ["Sc", "1a", 0.2412, 0, 0.7442], ["Sc", "1a", 0.4882, 0, 0.4928], ["Sc", "1a", 0.7365, 0, 0.2499], ["Sc", "1b", 0.1224, 0.5, 0.3723], ["Sc", "1b", 0.3654, 0.5, 0.124], ["Sc", "1b", 0.611, 0.5, 0.8658], ["Sc", "1b", 0.8673, 0.5, 0.6249], ["Pt", "1a", 0.2439, 0, 0.4957], ["Pt", "1a", 0.489, 0, 0.2481], ["Pt", "1a", 0.7413, 0, 0.9964], ["Pt", "1a", 0.9957, 0, 0.7515], ["Pt", "1b", 0.121, 0.5, 0.1237], ["Pt", "1b", 0.3614, 0.5, 0.8678], ["Pt", "1b", 0.6121, 0.5, 0.616], ["Pt", "1b", 0.8632, 0.5, 0.3731], ["Sb", "1a", 0.4894, 0, 0.9955], ["Sb", "1a", 0.7409, 0, 0.7459], ["Sb", "1a", 0.9916, 0, 0.4973], ["Sb", "1b", 0.8664, 0.5, 0.1223], ["As", "1a", 0.2439, 0, 0.2479], ["As", "1b", 0.1186, 0.5, 0.873], ["As", "1b", 0.366, 0.5, 0.6195], ["As", "1b", 0.6145, 0.5, 0.372]], "relaxed_in": "r²SCAN", "before_relaxation": {"source": "a calculated one from the Open Quantum Materials Database", "space_group": "Pm", "cell": {"a": 10.858, "b": 4.436, "c": 10.86, "beta": 109.49}, "sites": [["Sc", "1a", 0, 0, 0], ["Sc", "1a", 0.2415, 0, 0.7449], ["Sc", "1a", 0.4886, 0, 0.4938], ["Sc", "1a", 0.737, 0, 0.2503], ["Sc", "1b", 0.1228, 0.5, 0.3726], ["Sc", "1b", 0.366, 0.5, 0.1248], ["Sc", "1b", 0.6112, 0.5, 0.8666], ["Sc", "1b", 0.8673, 0.5, 0.6249], ["Pt", "1a", 0.2444, 0, 0.4964], ["Pt", "1a", 0.4894, 0, 0.2492], ["Pt", "1a", 0.7416, 0, 0.9969], ["Pt", "1a", 0.9958, 0, 0.7513], ["Pt", "1b", 0.1213, 0.5, 0.1237], ["Pt", "1b", 0.3616, 0.5, 0.8689], ["Pt", "1b", 0.6123, 0.5, 0.6167], ["Pt", "1b", 0.8637, 0.5, 0.3733], ["Sb", "1a", 0.4898, 0, 0.9964], ["Sb", "1a", 0.7411, 0, 0.7464], ["Sb", "1a", 0.992, 0, 0.4975], ["Sb", "1b", 0.8669, 0.5, 0.1226], ["As", "1a", 0.2439, 0, 0.2483], ["As", "1b", 0.1185, 0.5, 0.8731], ["As", "1b", 0.3662, 0.5, 0.6204], ["As", "1b", 0.6149, 0.5, 0.3726]]}}, "values": {"formation_energy_eV_per_atom": -1.265, "energy_above_hull_meV_per_atom": 23, "cohesive_energy_eV_per_atom": 5.4, "band_gap_eV": 0.2, "gap_is_direct": true, "least_direct_gap_eV": 0.2, "density_g_per_cm3": 9.22, "volume_Å3_per_atom": 20.31, "magnetic_order": "none", "formation_energy_with_spin_orbit_eV_per_atom": -1.25, "band_gap_with_spin_orbit_eV": 0.0, "states_at_fermi_level_with_spin_orbit_per_eV_per_atom": 0.002, "dimensions_of_bonding": 3, "is_polar": true, "nearest_neighbours_Å": {"Sc–Pt": 2.64, "Pt–As": 2.65, "Pt–Sb": 2.71}, "neighbours": {"Sc1 and Sc5": "4 Pt at 2.67 to 2.81 Å, 3 As at 3.06 to 3.10 Å and 3 Sb at 3.16 to 3.20 Å", "Sc2 and Sc6": "4 Pt at 2.64 to 2.76 Å, 2 Sb at 3.10 to 3.14 Å and 4 As at 3.10 to 3.13 Å", "Sc3": "4 Pt (2 at 2.65 and 2 at 2.69 Å), 5 As (1 at 3.05, 2 at 3.11 and 2 at 3.12 Å) and 1 Sb at 3.16 Å", "Sc4 and Sc8": "4 Pt at 2.67 to 2.76 Å, 2 As at 3.09 to 3.16 Å and 4 Sb at 3.11 to 3.17 Å", "Sc7": "4 Pt (2 at 2.71 and 2 at 2.75 Å), 1 As at 3.07 Å and 5 Sb (2 at 3.12, 2 at 3.13 and 1 at 3.20 Å)", "Pt1, Pt2 and Pt5": "4 Sc at 2.64 to 2.70 Å, 3 As at 2.65 to 2.70 Å and 1 Sb at 2.73 to 2.75 Å", "Pt3": "4 Sb (3 at 2.71 and 1 at 2.72 Å) and 4 Sc (2 at 2.75, 1 at 2.76 and 1 at 2.79 Å)", "Pt4, Pt6 and Pt7": "4 Sc at 2.67 to 2.76 Å, 2 As at 2.65 to 2.70 Å and 2 Sb at 2.73 to 2.74 Å", "Pt8": "1 As at 2.69 Å, 4 Sc (3 at 2.71 and 1 at 2.81 Å) and 3 Sb (2 at 2.71 and 1 at 2.73 Å)", "Sb1, Sb2, Sb3 and Sb4": "4 Pt at 2.71 to 2.75 Å and 6 Sc at 3.10 to 3.20 Å", "As1, As2, As3 and As4": "4 Pt at 2.65 to 2.70 Å and 6 Sc at 3.05 to 3.16 Å"}, "lowest_mixture_of_other_formulas": [{"formula": "ScPtSb", "space_group": "F-43m", "share_of_atoms": 0.5, "formation_energy_eV_per_atom": -1.306, "structure_is_from": "the Materials Project"}, {"formula": "ScAs", "space_group": "Fm-3m", "share_of_atoms": 0.238, "formation_energy_eV_per_atom": -1.593, "structure_is_from": "the Materials Project"}, {"formula": "ScPt3", "space_group": "Pm-3m", "share_of_atoms": 0.191, "formation_energy_eV_per_atom": -1.119, "structure_is_from": "the Materials Project"}, {"formula": "PtAs2", "space_group": "Pa-3", "share_of_atoms": 0.071, "formation_energy_eV_per_atom": -0.592, "structure_is_from": "the Materials Project"}], "energy_above_that_mixture_meV_per_atom": 23}, "notes_on_the_results": {"notes": ["The values with spin–orbit coupling rest on a further run, with no atom moved. All the others leave it out. In our tests on six compounds, our DFT code and VASP differed by 0.01 eV per atom on average in the coupling's effect on the formation energy. The states at the Fermi level that it has with the coupling are averaged over about 0.1 eV, and the mesh of k-points doesn't resolve so few.", "With a gap as narrow as this crystal's, r²SCAN can put the wrong valley lowest, as it does in Ge.", "Through its 1 to 5 As, each Sc shares faces with 0 to 2 Pt, edges with 0 to 8 Sc and 0 to 4 Pt, and corners with 5 to 12 Sc (Sc–As–Sc 90 to 180°) and 4 to 10 Pt. Through their 1 to 3 As, Pt1, Pt2 and Pt4 to Pt8 each share a face with 0 to 1 Sc, edges with 0 to 3 Sc, and corners with 6 to 9 Sc and 3 to 9 Pt (Pt–As–Pt 109 to 111°). That count leaves out Sb.", "The formation energy is relative to hcp Sc (ferromagnetic in r²SCAN, unlike the real metal; the moments lower that metal by about 40 meV per Sc atom), fcc Pt, rhombohedral Sb and black As (not its usual form).", "No moments survive from a start with parallel spins.", "The band gap is direct, at Γ.", "With spin–orbit coupling any gap is at most 0.04 eV.", "Without spin–orbit coupling, a narrow gap in r²SCAN of a compound of Sb, Te, Hg or Tl can be too wide as well as too narrow."]}, "run_times": {"relaxation_and_ground_state": ["The learned potential PET-MAD, first guess at the structure, which DFT may not use (24 atoms): 13 s on 4 vCPUs (Intel Xeon).", "Our DFT code, r²SCAN single point, 4 runs (24 atoms): from 15 s (24 k-points, spin-polarised, light settings) to 28 s (96 k-points) on 16 vCPUs (AMD EPYC), summing to 92 s.", "Our DFT code, r²SCAN single point, 2 runs (24 atoms, 24 k-points): 30 s (light settings) and 30 s on 4 vCPUs (AMD EPYC).", "Our DFT code, r²SCAN relaxation (24 atoms, 40 k-points, 4 steps): 25 s on 16 vCPUs (AMD EPYC).", "Our DFT code, r²SCAN single point with band energies, 2 runs (24 atoms, 48 k-points): 21 s (bands at 5 k-points) and 59 s (bands at 96 k-points) on 16 vCPUs (AMD EPYC).", "Our DFT code, r²SCAN+SOC single point with band energies (24 atoms, 24 k-points, bands at 14 k-points): 67 s on 16 vCPUs (AMD EPYC).", "Our DFT code, r²SCAN+SOC single point with density of states (24 atoms, 48 k-points, 384-point k-mesh for the density of states): 24 min on 16 vCPUs (AMD EPYC).", "Together these used 7.8 vCPU-hours."]}}